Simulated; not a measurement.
{"material": "amorphous Nb₀.₉Ga₀.₁O₂.₄ on GaN", "family": "amorphous insulators on GaN and silicon carbide", "design": {"channel": "GaN", "host": "Nb", "guest": "Ga", "share": 0.1, "nitrogen": 0}, "what": "one periodic stack of amorphous Nb₀.₉Ga₀.₁O₂.₄ and GaN(0001), with two interfaces", "formula": "Ga123Nb27H18N120O81", "method": "Quenched from the melt with the learned potential PET-MAD, and partly relaxed in r²SCAN with the channel's inner planes held. The barriers use this stack's line-up, HSE06 edges for the channel, and dielectric-dependent PBE0 edges for the vibrating glass. The channel is two mirrored halves, whose backs are capped with hydrogen and face each other across a gap.", "check_against_measurements": {"summary": "Barriers for holes were compared with 18 photoemission values from three groups, mostly of simple oxides on GaN. A change of insulator within one group's values was 0.63 eV off, against 1.03 eV for predicting no change, but among the metal oxides alone it was hardly better than predicting no change. Barriers for electrons failed the same check (1.6 eV off, no better than no change), and oxynitrides, the interface's own dipole and the other properties are unchecked.", "properties": {"barrier for holes": {"bar": "missed, with an error in a change of 0.63 eV, where 0.5 was allowed and predicting no change gives 1.03", "least_change_taken_as_resolved": "0.65 eV"}}, "failed": {"barrier for electrons": "an error in a change of 1.63 eV, against a bar of 0.50 and 1.60 for predicting no change"}}, "known_limit": "Against 12 measured cases on GaN and SiC, ten of this method's conduction edges were within about 0.8 eV, as often high as low. MgO's was about 3 eV too low, and that of an oxide of Al and Ti 1.5 eV too high. So a change in the barrier for electrons between insulators was no better than predicting none.", "caveats": ["By our own rule, a cell is partly crystallised if its cations' strongest Bragg peak is over half a perfect crystal's. Glassy ones have 0.15 to 0.4 of it, and some lie between.", "The hybrid's gaps of these glasses can miss those of real films by about 2 eV either way. Silica's is 9.9 eV against a measured 8.9 (Afanas'ev and Stesmans, 2000), and MgO's barriers on GaN are 2.3 eV for holes and 0.1 for electrons, against a measured 1.2 and 2.8 (Supardan and colleagues, 2019)."], "quench_ps": 13.8, "partly_crystallised": false, "strongest_bragg_peak_of_the_cations": 0.272, "barriers_ev": {"electrons": 0.794, "holes": 1.461}, "r2scan_gap_at_one_k_point_ev": 2.363, "largest_force_left_ev_angstrom": 0.097, "structure_from_learned_potential": {"lattice_angstrom": [[9.567, 5.524, 0.0], [-9.567, 5.524, 0.0], [0.0, 0.0, 47.261]], "sites_fractional": [["Ga", 0.9954, 0.502, 0.5954], ["Ga", 0.1628, 0.8323, 0.5938], ["Ga", 0.9989, 0.0024, 0.5938], ["Ga", 0.1627, 0.3339, 0.5935], ["Ga", 0.3321, 0.6702, 0.5936], ["Ga", 0.3277, 0.1678, 0.5942], ["Ga", 0.4996, 0.5017, 0.5916], ["Ga", 0.6649, 0.8366, 0.5913], ["Ga", 0.495, 0.0009, 0.5943], ["Ga", 0.6581, 0.3315, 0.5947], ["Ga", 0.8301, 0.6711, 0.5919], ["Ga", 0.8297, 0.1682, 0.5931], ["N", 0.1623, 0.6653, 0.5804], ["N", 0.3283, 0.9993, 0.5804], ["N", 0.1641, 0.1686, 0.5797], ["N", 0.331, 0.5023, 0.581], ["N", 0.4974, 0.8369, 0.5797], ["N", 0.4949, 0.3328, 0.5795], ["N", 0.6652, 0.6703, 0.5788], ["N", 0.8325, 0.0026, 0.5795], ["N", 0.6619, 0.1665, 0.5808], ["N", 0.8267, 0.4993, 0.5812], ["N", 0.9998, 0.8365, 0.58], ["N", 0.9963, 0.3379, 0.5804], ["Ga", 0.1657, 0.6662, 0.5391], ["Ga", 0.3327, 0.9999, 0.5391], ["Ga", 0.1667, 0.1668, 0.5388], ["Ga", 0.3326, 0.5002, 0.539], ["Ga", 0.4994, 0.8342, 0.5386], ["Ga", 0.4993, 0.3326, 0.5386], ["Ga", 0.6668, 0.6672, 0.5379], ["Ga", 0.8339, 0.0007, 0.5385], ["Ga", 0.6659, 0.1665, 0.5391], ["Ga", 0.8325, 0.4991, 0.5393], ["Ga", 0.0008, 0.8345, 0.5387], ["Ga", 0.9996, 0.3344, 0.5391], ["N", 0.0, 0.5, 0.5252], ["N", 0.1667, 0.8333, 0.5252], ["N", 0.0, 0.0, 0.5252], ["N", 0.1667, 0.3333, 0.5252], ["N", 0.3333, 0.6667, 0.5252], ["N", 0.3333, 0.1667, 0.5252], ["N", 0.5, 0.5, 0.5252], ["N", 0.6667, 0.8333, 0.5252], ["N", 0.5, 0.0, 0.5252], ["N", 0.6667, 0.3333, 0.5252], ["N", 0.8333, 0.6667, 0.5252], ["N", 0.8333, 0.1667, 0.5252], ["Ga", 0.0, 0.5, 0.4838], ["Ga", 0.1667, 0.8333, 0.4838], ["Ga", 0.0, 0.0, 0.4838], ["Ga", 0.1667, 0.3333, 0.4838], ["Ga", 0.3333, 0.6667, 0.4838], ["Ga", 0.3333, 0.1667, 0.4838], ["Ga", 0.5, 0.5, 0.4838], ["Ga", 0.6667, 0.8333, 0.4838], ["Ga", 0.5, 0.0, 0.4838], ["Ga", 0.6667, 0.3333, 0.4838], ["Ga", 0.8333, 0.6667, 0.4838], ["Ga", 0.8333, 0.1667, 0.4838], ["N", 0.1667, 0.6667, 0.4702], ["N", 0.3333, 1.0, 0.4702], ["N", 0.1667, 0.1667, 0.4702], ["N", 0.3333, 0.5, 0.4702], ["N", 0.5, 0.8333, 0.4702], ["N", 0.5, 0.3333, 0.4702], ["N", 0.6667, 0.6667, 0.4702], ["N", 0.8333, 1.0, 0.4702], ["N", 0.6667, 0.1667, 0.4702], ["N", 0.8333, 0.5, 0.4702], ["N", 0.0, 0.8333, 0.4702], ["N", 1.0, 0.3333, 0.4702], ["Ga", 0.1667, 0.6667, 0.4288], ["Ga", 0.3333, 1.0, 0.4288], ["Ga", 0.1667, 0.1667, 0.4288], ["Ga", 0.3333, 0.5, 0.4288], ["Ga", 0.5, 0.8333, 0.4288], ["Ga", 0.5, 0.3333, 0.4288], ["Ga", 0.6667, 0.6667, 0.4288], ["Ga", 0.8333, 1.0, 0.4288], ["Ga", 0.6667, 0.1667, 0.4288], ["Ga", 0.8333, 0.5, 0.4288], ["Ga", 0.0, 0.8333, 0.4288], ["Ga", 1.0, 0.3333, 0.4288], ["N", 0.0, 0.5, 0.4153], ["N", 0.1667, 0.8333, 0.4153], ["N", 0.0, 0.0, 0.4153], ["N", 0.1667, 0.3333, 0.4153], ["N", 0.3333, 0.6667, 0.4153], ["N", 0.3333, 0.1667, 0.4153], ["N", 0.5, 0.5, 0.4153], ["N", 0.6667, 0.8333, 0.4153], ["N", 0.5, 0.0, 0.4153], ["N", 0.6667, 0.3333, 0.4153], ["N", 0.8333, 0.6667, 0.4153], ["N", 0.8333, 0.1667, 0.4153], ["Ga", 0.0, 0.5, 0.3739], ["Ga", 0.1667, 0.8333, 0.3739], ["Ga", 0.0, 0.0, 0.3739], ["Ga", 0.1667, 0.3333, 0.3739], ["Ga", 0.3333, 0.6667, 0.3739], ["Ga", 0.3333, 0.1667, 0.3739], ["Ga", 0.5, 0.5, 0.3739], ["Ga", 0.6667, 0.8333, 0.3739], ["Ga", 0.5, 0.0, 0.3739], ["Ga", 0.6667, 0.3333, 0.3739], ["Ga", 0.8333, 0.6667, 0.3739], ["Ga", 0.8333, 0.1667, 0.3739], ["N", 0.1667, 0.6667, 0.3603], ["N", 0.3333, 1.0, 0.3603], ["N", 0.1667, 0.1667, 0.3603], ["N", 0.3333, 0.5, 0.3603], ["N", 0.5, 0.8333, 0.3603], ["N", 0.5, 0.3333, 0.3603], ["N", 0.6667, 0.6667, 0.3603], ["N", 0.8333, 1.0, 0.3603], ["N", 0.6667, 0.1667, 0.3603], ["N", 0.8333, 0.5, 0.3603], ["N", 0.0, 0.8333, 0.3603], ["N", 1.0, 0.3333, 0.3603], ["H", 0.3333, 1.0, 0.3387], ["H", 0.1667, 0.1667, 0.3387], ["H", 0.3333, 0.5, 0.3387], ["H", 0.5, 0.8333, 0.3387], ["H", 0.6667, 0.6667, 0.3387], ["H", 0.6667, 0.1667, 0.3387], ["H", 0.8333, 0.5, 0.3387], ["H", 0.0, 0.8333, 0.3387], ["H", 1.0, 0.3333, 0.3387], ["Ga", 0.001, 0.5001, 0.9996], ["Ga", 0.1668, 0.8314, 0.9996], ["Ga", 0.0017, 0.0071, 0.9976], ["Ga", 0.1675, 0.3355, 0.9996], ["Ga", 0.3339, 0.6664, 0.0015], ["Ga", 0.3343, 0.1635, 0.9995], ["Ga", 0.4981, 0.5004, 0.0003], ["Ga", 0.6675, 0.8339, 0.0033], ["Ga", 0.4993, 0.9965, 0.0053], ["Ga", 0.6712, 0.3345, 0.9979], ["Ga", 0.8316, 0.6649, 0.0007], ["Ga", 0.8252, 0.1606, 0.9994], ["N", 0.166, 0.6666, 0.0141], ["N", 0.3295, 0.9976, 0.0149], ["N", 0.17, 0.1687, 0.0126], ["N", 0.3321, 0.4981, 0.0145], ["N", 0.5004, 0.8293, 0.0159], ["N", 0.5023, 0.333, 0.0115], ["N", 0.6655, 0.6645, 0.0149], ["N", 0.8361, 0.0017, 0.0138], ["N", 0.6643, 0.1683, 0.0145], ["N", 0.834, 0.4996, 0.0134], ["N", 0.0001, 0.8371, 0.0114], ["N", 0.9959, 0.3294, 0.0122], ["Ga", 0.1664, 0.6668, 0.055], ["Ga", 0.3317, 0.9996, 0.0556], ["Ga", 0.1672, 0.1669, 0.0542], ["Ga", 0.3332, 0.4995, 0.0552], ["Ga", 0.4997, 0.8318, 0.0563], ["Ga", 0.5008, 0.3332, 0.054], ["Ga", 0.6664, 0.6658, 0.0555], ["Ga", 0.8348, 0.001, 0.055], ["Ga", 0.6674, 0.1682, 0.0554], ["Ga", 0.8333, 0.4996, 0.0546], ["Ga", 0.0003, 0.8346, 0.0539], ["Ga", 0.9996, 0.3329, 0.0542], ["N", 0.0, 0.5, 0.0685], ["N", 0.1667, 0.8333, 0.0685], ["N", 0.0, 0.0, 0.0685], ["N", 0.1667, 0.3333, 0.0685], ["N", 0.3333, 0.6667, 0.0685], ["N", 0.3333, 0.1667, 0.0685], ["N", 0.5, 0.5, 0.0685], ["N", 0.6667, 0.8333, 0.0685], ["N", 0.5, 0.0, 0.0685], ["N", 0.6667, 0.3333, 0.0685], ["N", 0.8333, 0.6667, 0.0685], ["N", 0.8333, 0.1667, 0.0685], ["Ga", 0.0, 0.5, 0.1099], ["Ga", 0.1667, 0.8333, 0.1099], ["Ga", 0.0, 0.0, 0.1099], ["Ga", 0.1667, 0.3333, 0.1099], ["Ga", 0.3333, 0.6667, 0.1099], ["Ga", 0.3333, 0.1667, 0.1099], ["Ga", 0.5, 0.5, 0.1099], ["Ga", 0.6667, 0.8333, 0.1099], ["Ga", 0.5, 0.0, 0.1099], ["Ga", 0.6667, 0.3333, 0.1099], ["Ga", 0.8333, 0.6667, 0.1099], ["Ga", 0.8333, 0.1667, 0.1099], ["N", 0.1667, 0.6667, 0.1235], ["N", 0.3333, 1.0, 0.1235], ["N", 0.1667, 0.1667, 0.1235], ["N", 0.3333, 0.5, 0.1235], ["N", 0.5, 0.8333, 0.1235], ["N", 0.5, 0.3333, 0.1235], ["N", 0.6667, 0.6667, 0.1235], ["N", 0.8333, 1.0, 0.1235], ["N", 0.6667, 0.1667, 0.1235], ["N", 0.8333, 0.5, 0.1235], ["N", 0.0, 0.8333, 0.1235], ["N", 1.0, 0.3333, 0.1235], ["Ga", 0.1667, 0.6667, 0.1649], ["Ga", 0.3333, 1.0, 0.1649], ["Ga", 0.1667, 0.1667, 0.1649], ["Ga", 0.3333, 0.5, 0.1649], ["Ga", 0.5, 0.8333, 0.1649], ["Ga", 0.5, 0.3333, 0.1649], ["Ga", 0.6667, 0.6667, 0.1649], ["Ga", 0.8333, 1.0, 0.1649], ["Ga", 0.6667, 0.1667, 0.1649], ["Ga", 0.8333, 0.5, 0.1649], ["Ga", 0.0, 0.8333, 0.1649], ["Ga", 1.0, 0.3333, 0.1649], ["N", 0.0, 0.5, 0.1784], ["N", 0.1667, 0.8333, 0.1784], ["N", 0.0, 0.0, 0.1784], ["N", 0.1667, 0.3333, 0.1784], ["N", 0.3333, 0.6667, 0.1784], ["N", 0.3333, 0.1667, 0.1784], ["N", 0.5, 0.5, 0.1784], ["N", 0.6667, 0.8333, 0.1784], ["N", 0.5, 0.0, 0.1784], ["N", 0.6667, 0.3333, 0.1784], ["N", 0.8333, 0.6667, 0.1784], ["N", 0.8333, 0.1667, 0.1784], ["Ga", 0.0, 0.5, 0.2198], ["Ga", 0.1667, 0.8333, 0.2198], ["Ga", 0.0, 0.0, 0.2198], ["Ga", 0.1667, 0.3333, 0.2198], ["Ga", 0.3333, 0.6667, 0.2198], ["Ga", 0.3333, 0.1667, 0.2198], ["Ga", 0.5, 0.5, 0.2198], ["Ga", 0.6667, 0.8333, 0.2198], ["Ga", 0.5, 0.0, 0.2198], ["Ga", 0.6667, 0.3333, 0.2198], ["Ga", 0.8333, 0.6667, 0.2198], ["Ga", 0.8333, 0.1667, 0.2198], ["N", 0.1667, 0.6667, 0.2334], ["N", 0.3333, 1.0, 0.2334], ["N", 0.1667, 0.1667, 0.2334], ["N", 0.3333, 0.5, 0.2334], ["N", 0.5, 0.8333, 0.2334], ["N", 0.5, 0.3333, 0.2334], ["N", 0.6667, 0.6667, 0.2334], ["N", 0.8333, 1.0, 0.2334], ["N", 0.6667, 0.1667, 0.2334], ["N", 0.8333, 0.5, 0.2334], ["N", 0.0, 0.8333, 0.2334], ["N", 1.0, 0.3333, 0.2334], ["H", 0.3333, 1.0, 0.2549], ["H", 0.1667, 0.1667, 0.2549], ["H", 0.3333, 0.5, 0.2549], ["H", 0.5, 0.8333, 0.2549], ["H", 0.6667, 0.6667, 0.2549], ["H", 0.6667, 0.1667, 0.2549], ["H", 0.8333, 0.5, 0.2549], ["H", 0.0, 0.8333, 0.2549], ["H", 1.0, 0.3333, 0.2549], ["O", 0.4661, 0.0024, 0.6344], ["O", 0.8253, 0.2511, 0.7772], ["O", 0.5411, 0.522, 0.6295], ["Nb", 0.5992, 0.5041, 0.6643], ["O", 0.9972, 0.0177, 0.6326], ["Nb", 0.3133, 0.8293, 0.6554], ["O", 0.9425, 0.0379, 0.8059], ["O", 0.2451, 0.3126, 0.7158], ["O", 0.0084, 0.5193, 0.9611], ["O", 0.445, 0.2599, 0.8895], ["O", 0.4616, 0.3366, 0.6756], ["O", 0.0786, 0.049, 0.7032], ["Nb", 0.3965, 0.7974, 0.7188], ["O", 0.5893, 0.2007, 0.6882], ["O", 0.3185, 0.1041, 0.7333], ["O", 0.2082, 0.5681, 0.9138], ["Nb", 0.2803, 0.2461, 0.8772], ["Nb", 0.1505, 0.9388, 0.7107], ["O", 0.2611, 0.5335, 0.8075], ["O", 0.4631, 0.0365, 0.8607], ["O", 0.9902, 0.6507, 0.9113], ["O", 0.8204, 0.9852, 0.678], ["O", 0.7638, 0.1287, 0.9626], ["O", 0.0553, 0.872, 0.7446], ["O", 0.6854, 0.9843, 0.7883], ["O", 0.1539, 0.8071, 0.634], ["O", 0.458, 0.9408, 0.9682], ["O", 0.2554, 0.7156, 0.6888], ["Nb", 0.6566, 0.7841, 0.8805], ["O", 0.5608, 0.8851, 0.8873], ["O", 0.3296, 0.1625, 0.6327], ["O", 0.0383, 0.7745, 0.6867], ["O", 0.7575, 0.4702, 0.7886], ["O", 0.0751, 0.3479, 0.7492], ["Nb", 0.0287, 0.19, 0.7239], ["O", 0.7773, 0.5241, 0.6745], ["O", 0.1842, 0.353, 0.9605], ["O", 0.4984, 0.5266, 0.9613], ["O", 0.8516, 0.7028, 0.6311], ["O", 0.5907, 0.1427, 0.7475], ["Ga", 0.6384, 0.2943, 0.7208], ["O", 0.5051, 0.4789, 0.8157], ["O", 0.2989, 0.3955, 0.856], ["O", 0.4356, 0.2318, 0.7817], ["O", 0.5462, 0.1006, 0.9246], ["O", 0.3409, 0.7106, 0.6318], ["Nb", 0.3799, 0.8536, 0.875], ["O", 0.0168, 0.0653, 0.9596], ["Nb", 0.8811, 0.4294, 0.7674], ["O", 0.611, 0.6645, 0.683], ["Nb", 0.0056, 0.9752, 0.7753], ["O", 0.5614, 0.6156, 0.8642], ["O", 0.7959, 0.6526, 0.9624], ["O", 0.6549, 0.8366, 0.6302], ["O", 0.8376, 0.1666, 0.6321], ["O", 0.7055, 0.3376, 0.9587], ["O", 0.3557, 0.6861, 0.858], ["Ga", 0.4085, 0.0563, 0.7615], ["O", 0.2701, 0.3525, 0.9138], ["O", 0.1103, 0.1172, 0.8977], ["O", 0.6021, 0.2974, 0.8371], ["O", 0.8421, 0.1852, 0.7227], ["Nb", 0.5747, 0.3703, 0.8049], ["O", 0.3141, 0.9876, 0.679], ["O", 0.2658, 0.1255, 0.8458], ["O", 0.2948, 0.8516, 0.9105], ["O", 0.3388, 0.6384, 0.7415], ["O", 0.5388, 0.3807, 0.7317], ["Nb", 0.2644, 0.9749, 0.8253], ["O", 0.6193, 0.3027, 0.6331], ["Nb", 0.4712, 0.168, 0.6564], ["O", 0.0726, 0.5552, 0.7741], ["O", 0.1317, 0.3106, 0.6317], ["Nb", 0.654, 0.8448, 0.6682], ["Nb", 0.6703, 0.6892, 0.9438], ["O", 0.1795, 0.8277, 0.9597], ["Nb", 0.3732, 0.9935, 0.943], ["O", 0.9837, 0.529, 0.6347], ["Ga", 0.5788, 0.2238, 0.8732], ["Nb", 0.7432, 0.2335, 0.9332], ["Nb", 0.7247, 0.0706, 0.7506], ["Nb", 0.7451, 0.8807, 0.8088], ["O", 0.1391, 0.1472, 0.7592], ["O", 0.3402, 0.1245, 0.9608], ["O", 0.6759, 0.8292, 0.9642], ["Nb", 0.3512, 0.2938, 0.7425], ["O", 0.7718, 0.7823, 0.9098], ["O", 0.5497, 0.7353, 0.8158], ["O", 0.7733, 0.8854, 0.8503], ["O", 0.3203, 0.8843, 0.7379], ["O", 0.335, 0.4178, 0.7686], ["O", 0.3191, 0.6432, 0.9632], ["Nb", 0.3303, 0.5293, 0.9343], ["Nb", 0.4053, 0.576, 0.8342], ["O", 0.8868, 0.0227, 0.7477], ["O", 0.222, 0.8276, 0.8496], ["Nb", 0.947, 0.6507, 0.6553], ["O", 0.7349, 0.2837, 0.8944], ["O", 0.8116, 0.7992, 0.7841], ["Nb", 0.077, 0.201, 0.931], ["O", 0.9386, 0.2389, 0.9223], ["O", 0.1129, 0.9274, 0.8023], ["O", 0.819, 0.4249, 0.7314], ["O", 0.0273, 0.2482, 0.6866], ["Nb", 0.2207, 0.5023, 0.768], ["O", 0.3851, 0.9806, 0.7973], ["Nb", 0.9838, 0.1619, 0.6503], ["O", 0.5857, 0.9008, 0.7327], ["O", 0.5039, 0.6473, 0.9167], ["O", 0.5043, 0.8711, 0.6804], ["Nb", 0.1136, 0.6559, 0.9338]]}, "structure_after_r2scan": {"lattice_angstrom": [[9.567, 5.524, 0.0], [-9.567, 5.524, 0.0], [0.0, 0.0, 47.261]], "sites_fractional": [["Ga", 0.9987, 0.5014, 0.5951], ["Ga", 0.1662, 0.8319, 0.5942], ["Ga", 0.0011, 0.0016, 0.5934], ["Ga", 0.1645, 0.3323, 0.5935], ["Ga", 0.334, 0.6689, 0.5928], ["Ga", 0.3315, 0.1673, 0.5936], ["Ga", 0.5001, 0.5011, 0.5916], ["Ga", 0.6675, 0.8355, 0.5912], ["Ga", 0.4978, 0.0008, 0.5945], ["Ga", 0.6612, 0.3341, 0.5953], ["Ga", 0.8317, 0.6681, 0.5927], ["Ga", 0.8324, 0.1676, 0.5935], ["N", 0.1648, 0.6654, 0.5801], ["N", 0.3312, 0.9982, 0.5803], ["N", 0.167, 0.1675, 0.5795], ["N", 0.3315, 0.5008, 0.5805], ["N", 0.5002, 0.837, 0.5797], ["N", 0.4979, 0.3331, 0.5793], ["N", 0.6678, 0.669, 0.5789], ["N", 0.8347, 0.0024, 0.5793], ["N", 0.6643, 0.1681, 0.5815], ["N", 0.8303, 0.4989, 0.581], ["N", 0.0009, 0.8338, 0.5806], ["N", 0.9983, 0.3366, 0.5804], ["Ga", 0.1659, 0.6663, 0.539], ["Ga", 0.333, 0.9996, 0.5391], ["Ga", 0.1671, 0.1669, 0.5387], ["Ga", 0.3326, 0.4998, 0.5389], ["Ga", 0.4999, 0.8344, 0.5386], ["Ga", 0.4999, 0.3328, 0.5386], ["Ga", 0.6672, 0.667, 0.5381], ["Ga", 0.8341, 0.0009, 0.5385], ["Ga", 0.6661, 0.167, 0.5395], ["Ga", 0.8328, 0.4992, 0.5394], ["Ga", 0.0007, 0.8338, 0.539], ["Ga", 0.9998, 0.3343, 0.5391], ["N", 0.0, 0.5, 0.5252], ["N", 0.1667, 0.8333, 0.5252], ["N", 0.0, 0.0, 0.5252], ["N", 0.1667, 0.3333, 0.5252], ["N", 0.3333, 0.6667, 0.5252], ["N", 0.3333, 0.1667, 0.5252], ["N", 0.5, 0.5, 0.5252], ["N", 0.6667, 0.8333, 0.5252], ["N", 0.5, 0.0, 0.5252], ["N", 0.6667, 0.3333, 0.5252], ["N", 0.8333, 0.6667, 0.5252], ["N", 0.8333, 0.1667, 0.5252], ["Ga", 0.0, 0.5, 0.4838], ["Ga", 0.1667, 0.8333, 0.4838], ["Ga", 0.0, 0.0, 0.4838], ["Ga", 0.1667, 0.3333, 0.4838], ["Ga", 0.3333, 0.6667, 0.4838], ["Ga", 0.3333, 0.1667, 0.4838], ["Ga", 0.5, 0.5, 0.4838], ["Ga", 0.6667, 0.8333, 0.4838], ["Ga", 0.5, 0.0, 0.4838], ["Ga", 0.6667, 0.3333, 0.4838], ["Ga", 0.8333, 0.6667, 0.4838], ["Ga", 0.8333, 0.1667, 0.4838], ["N", 0.1667, 0.6667, 0.4702], ["N", 0.3333, 1.0, 0.4702], ["N", 0.1667, 0.1667, 0.4702], ["N", 0.3333, 0.5, 0.4702], ["N", 0.5, 0.8333, 0.4702], ["N", 0.5, 0.3333, 0.4702], ["N", 0.6667, 0.6667, 0.4702], ["N", 0.8333, 1.0, 0.4702], ["N", 0.6667, 0.1667, 0.4702], ["N", 0.8333, 0.5, 0.4702], ["N", 0.0, 0.8333, 0.4702], ["N", 1.0, 0.3333, 0.4702], ["Ga", 0.1667, 0.6667, 0.4288], ["Ga", 0.3333, 1.0, 0.4288], ["Ga", 0.1667, 0.1667, 0.4288], ["Ga", 0.3333, 0.5, 0.4288], ["Ga", 0.5, 0.8333, 0.4288], ["Ga", 0.5, 0.3333, 0.4288], ["Ga", 0.6667, 0.6667, 0.4288], ["Ga", 0.8333, 1.0, 0.4288], ["Ga", 0.6667, 0.1667, 0.4288], ["Ga", 0.8333, 0.5, 0.4288], ["Ga", 0.0, 0.8333, 0.4288], ["Ga", 1.0, 0.3333, 0.4288], ["N", 0.0, 0.5, 0.4153], ["N", 0.1667, 0.8333, 0.4153], ["N", 0.0, 0.0, 0.4153], ["N", 0.1667, 0.3333, 0.4153], ["N", 0.3333, 0.6667, 0.4153], ["N", 0.3333, 0.1667, 0.4153], ["N", 0.5, 0.5, 0.4153], ["N", 0.6667, 0.8333, 0.4153], ["N", 0.5, 0.0, 0.4153], ["N", 0.6667, 0.3333, 0.4153], ["N", 0.8333, 0.6667, 0.4153], ["N", 0.8333, 0.1667, 0.4153], ["Ga", 0.0, 0.5, 0.3739], ["Ga", 0.1667, 0.8333, 0.3739], ["Ga", 0.0, 0.0, 0.3739], ["Ga", 0.1667, 0.3333, 0.3739], ["Ga", 0.3333, 0.6667, 0.3739], ["Ga", 0.3333, 0.1667, 0.3739], ["Ga", 0.5, 0.5, 0.3739], ["Ga", 0.6667, 0.8333, 0.3739], ["Ga", 0.5, 0.0, 0.3739], ["Ga", 0.6667, 0.3333, 0.3739], ["Ga", 0.8333, 0.6667, 0.3739], ["Ga", 0.8333, 0.1667, 0.3739], ["N", 0.1667, 0.6667, 0.3603], ["N", 0.3333, 1.0, 0.3603], ["N", 0.1667, 0.1667, 0.3603], ["N", 0.3333, 0.5, 0.3603], ["N", 0.5, 0.8333, 0.3603], ["N", 0.5, 0.3333, 0.3603], ["N", 0.6667, 0.6667, 0.3603], ["N", 0.8333, 1.0, 0.3603], ["N", 0.6667, 0.1667, 0.3603], ["N", 0.8333, 0.5, 0.3603], ["N", 0.0, 0.8333, 0.3603], ["N", 1.0, 0.3333, 0.3603], ["H", 0.3333, 1.0, 0.3387], ["H", 0.1667, 0.1667, 0.3387], ["H", 0.3333, 0.5, 0.3387], ["H", 0.5, 0.8333, 0.3387], ["H", 0.6667, 0.6667, 0.3387], ["H", 0.6667, 0.1667, 0.3387], ["H", 0.8333, 0.5, 0.3387], ["H", 0.0, 0.8333, 0.3387], ["H", 1.0, 0.3333, 0.3387], ["Ga", 0.0024, 0.4999, 0.9993], ["Ga", 0.1685, 0.8314, 0.9991], ["Ga", 0.0029, 0.0072, 0.9977], ["Ga", 0.1691, 0.3351, 0.9997], ["Ga", 0.3347, 0.6657, 0.001], ["Ga", 0.3358, 0.1629, 0.9993], ["Ga", 0.4996, 0.5003, 0.0004], ["Ga", 0.6687, 0.8337, 0.0029], ["Ga", 0.4998, 0.9958, 0.005], ["Ga", 0.6727, 0.3343, 0.998], ["Ga", 0.8332, 0.6647, 0.0007], ["Ga", 0.8262, 0.1602, 0.9992], ["N", 0.1675, 0.6664, 0.0138], ["N", 0.3306, 0.9971, 0.0148], ["N", 0.1716, 0.1684, 0.0126], ["N", 0.3336, 0.4982, 0.0144], ["N", 0.5013, 0.8287, 0.0156], ["N", 0.5035, 0.3327, 0.0115], ["N", 0.667, 0.6646, 0.0148], ["N", 0.8369, 0.0013, 0.0138], ["N", 0.6653, 0.1676, 0.0143], ["N", 0.8357, 0.4994, 0.0133], ["N", 0.0018, 0.8371, 0.0113], ["N", 0.9974, 0.3291, 0.0121], ["Ga", 0.1666, 0.6669, 0.0548], ["Ga", 0.3318, 0.9996, 0.0555], ["Ga", 0.1674, 0.167, 0.0542], ["Ga", 0.3334, 0.4996, 0.0551], ["Ga", 0.4998, 0.8317, 0.0561], ["Ga", 0.5008, 0.3331, 0.054], ["Ga", 0.6665, 0.6659, 0.0554], ["Ga", 0.8347, 0.0009, 0.0549], ["Ga", 0.6675, 0.1681, 0.0553], ["Ga", 0.8336, 0.4996, 0.0546], ["Ga", 0.0006, 0.8346, 0.0539], ["Ga", 0.9997, 0.3328, 0.0541], ["N", 0.0, 0.5, 0.0685], ["N", 0.1667, 0.8333, 0.0685], ["N", 0.0, 0.0, 0.0685], ["N", 0.1667, 0.3333, 0.0685], ["N", 0.3333, 0.6667, 0.0685], ["N", 0.3333, 0.1667, 0.0685], ["N", 0.5, 0.5, 0.0685], ["N", 0.6667, 0.8333, 0.0685], ["N", 0.5, 0.0, 0.0685], ["N", 0.6667, 0.3333, 0.0685], ["N", 0.8333, 0.6667, 0.0685], ["N", 0.8333, 0.1667, 0.0685], ["Ga", 0.0, 0.5, 0.1099], ["Ga", 0.1667, 0.8333, 0.1099], ["Ga", 0.0, 0.0, 0.1099], ["Ga", 0.1667, 0.3333, 0.1099], ["Ga", 0.3333, 0.6667, 0.1099], ["Ga", 0.3333, 0.1667, 0.1099], ["Ga", 0.5, 0.5, 0.1099], ["Ga", 0.6667, 0.8333, 0.1099], ["Ga", 0.5, 0.0, 0.1099], ["Ga", 0.6667, 0.3333, 0.1099], ["Ga", 0.8333, 0.6667, 0.1099], ["Ga", 0.8333, 0.1667, 0.1099], ["N", 0.1667, 0.6667, 0.1235], ["N", 0.3333, 1.0, 0.1235], ["N", 0.1667, 0.1667, 0.1235], ["N", 0.3333, 0.5, 0.1235], ["N", 0.5, 0.8333, 0.1235], ["N", 0.5, 0.3333, 0.1235], ["N", 0.6667, 0.6667, 0.1235], ["N", 0.8333, 1.0, 0.1235], ["N", 0.6667, 0.1667, 0.1235], ["N", 0.8333, 0.5, 0.1235], ["N", 0.0, 0.8333, 0.1235], ["N", 1.0, 0.3333, 0.1235], ["Ga", 0.1667, 0.6667, 0.1649], ["Ga", 0.3333, 1.0, 0.1649], ["Ga", 0.1667, 0.1667, 0.1649], ["Ga", 0.3333, 0.5, 0.1649], ["Ga", 0.5, 0.8333, 0.1649], ["Ga", 0.5, 0.3333, 0.1649], ["Ga", 0.6667, 0.6667, 0.1649], ["Ga", 0.8333, 1.0, 0.1649], ["Ga", 0.6667, 0.1667, 0.1649], ["Ga", 0.8333, 0.5, 0.1649], ["Ga", 0.0, 0.8333, 0.1649], ["Ga", 1.0, 0.3333, 0.1649], ["N", 0.0, 0.5, 0.1784], ["N", 0.1667, 0.8333, 0.1784], ["N", 0.0, 0.0, 0.1784], ["N", 0.1667, 0.3333, 0.1784], ["N", 0.3333, 0.6667, 0.1784], ["N", 0.3333, 0.1667, 0.1784], ["N", 0.5, 0.5, 0.1784], ["N", 0.6667, 0.8333, 0.1784], ["N", 0.5, 0.0, 0.1784], ["N", 0.6667, 0.3333, 0.1784], ["N", 0.8333, 0.6667, 0.1784], ["N", 0.8333, 0.1667, 0.1784], ["Ga", 0.0, 0.5, 0.2198], ["Ga", 0.1667, 0.8333, 0.2198], ["Ga", 0.0, 0.0, 0.2198], ["Ga", 0.1667, 0.3333, 0.2198], ["Ga", 0.3333, 0.6667, 0.2198], ["Ga", 0.3333, 0.1667, 0.2198], ["Ga", 0.5, 0.5, 0.2198], ["Ga", 0.6667, 0.8333, 0.2198], ["Ga", 0.5, 0.0, 0.2198], ["Ga", 0.6667, 0.3333, 0.2198], ["Ga", 0.8333, 0.6667, 0.2198], ["Ga", 0.8333, 0.1667, 0.2198], ["N", 0.1667, 0.6667, 0.2334], ["N", 0.3333, 1.0, 0.2334], ["N", 0.1667, 0.1667, 0.2334], ["N", 0.3333, 0.5, 0.2334], ["N", 0.5, 0.8333, 0.2334], ["N", 0.5, 0.3333, 0.2334], ["N", 0.6667, 0.6667, 0.2334], ["N", 0.8333, 1.0, 0.2334], ["N", 0.6667, 0.1667, 0.2334], ["N", 0.8333, 0.5, 0.2334], ["N", 0.0, 0.8333, 0.2334], ["N", 1.0, 0.3333, 0.2334], ["H", 0.3333, 1.0, 0.2549], ["H", 0.1667, 0.1667, 0.2549], ["H", 0.3333, 0.5, 0.2549], ["H", 0.5, 0.8333, 0.2549], ["H", 0.6667, 0.6667, 0.2549], ["H", 0.6667, 0.1667, 0.2549], ["H", 0.8333, 0.5, 0.2549], ["H", 0.0, 0.8333, 0.2549], ["H", 1.0, 0.3333, 0.2549], ["O", 0.4782, 0.0021, 0.6347], ["O", 0.8421, 0.2396, 0.777], ["O", 0.5254, 0.5144, 0.6296], ["Nb", 0.6174, 0.4839, 0.6586], ["O", 0.0031, 0.0124, 0.632], ["Nb", 0.3251, 0.8246, 0.6547], ["O", 0.9522, 0.0334, 0.8069], ["O", 0.2604, 0.298, 0.7159], ["O", 0.0121, 0.5163, 0.9608], ["O", 0.4385, 0.2363, 0.8921], ["O", 0.4746, 0.3306, 0.6753], ["O", 0.0895, 0.0358, 0.7048], ["Nb", 0.411, 0.7886, 0.7183], ["O", 0.6093, 0.198, 0.6869], ["O", 0.3294, 0.0922, 0.7341], ["O", 0.2187, 0.5688, 0.9134], ["Nb", 0.2805, 0.2307, 0.8778], ["Nb", 0.1582, 0.9234, 0.7132], ["O", 0.2754, 0.5228, 0.8075], ["O", 0.4618, 0.0219, 0.8607], ["O", 0.0031, 0.6484, 0.9107], ["O", 0.8334, 0.9772, 0.6771], ["O", 0.7671, 0.1255, 0.9622], ["O", 0.0632, 0.8587, 0.7463], ["O", 0.6946, 0.9719, 0.7877], ["O", 0.1675, 0.8093, 0.634], ["O", 0.4623, 0.9434, 0.9678], ["O", 0.2644, 0.7188, 0.6888], ["Nb", 0.6606, 0.7748, 0.8805], ["O", 0.5665, 0.88, 0.8871], ["O", 0.3449, 0.1586, 0.6317], ["O", 0.0507, 0.7704, 0.687], ["O", 0.7695, 0.4541, 0.7912], ["O", 0.0931, 0.3391, 0.7488], ["Nb", 0.0447, 0.1799, 0.724], ["O", 0.7972, 0.511, 0.677], ["O", 0.1902, 0.3522, 0.9606], ["O", 0.5014, 0.5243, 0.9612], ["O", 0.8381, 0.6706, 0.6325], ["O", 0.6058, 0.1344, 0.7466], ["Ga", 0.6588, 0.2892, 0.72], ["O", 0.5152, 0.4714, 0.8151], ["O", 0.3099, 0.3831, 0.856], ["O", 0.4532, 0.2251, 0.7819], ["O", 0.5524, 0.0994, 0.9244], ["O", 0.3452, 0.7037, 0.6311], ["Nb", 0.3832, 0.8383, 0.8757], ["O", 0.0166, 0.0639, 0.9597], ["Nb", 0.8945, 0.4193, 0.769], ["O", 0.6462, 0.6545, 0.6787], ["Nb", 0.0189, 0.9714, 0.7775], ["O", 0.5749, 0.605, 0.8643], ["O", 0.8002, 0.6504, 0.9623], ["O", 0.6634, 0.8325, 0.6297], ["O", 0.8424, 0.1626, 0.6323], ["O", 0.7069, 0.3358, 0.9589], ["O", 0.3668, 0.6728, 0.8591], ["Ga", 0.4254, 0.0491, 0.7618], ["O", 0.2736, 0.3478, 0.9139], ["O", 0.1088, 0.1116, 0.8983], ["O", 0.5976, 0.2823, 0.8394], ["O", 0.8582, 0.1761, 0.7225], ["Nb", 0.5852, 0.3598, 0.8065], ["O", 0.3299, 0.9918, 0.6791], ["O", 0.2687, 0.1107, 0.8472], ["O", 0.3016, 0.848, 0.9109], ["O", 0.3479, 0.6263, 0.7401], ["O", 0.5522, 0.367, 0.7312], ["Nb", 0.2794, 0.9651, 0.8265], ["O", 0.6335, 0.3336, 0.6342], ["Nb", 0.4682, 0.1573, 0.6592], ["O", 0.0859, 0.5422, 0.7746], ["O", 0.1335, 0.3025, 0.6314], ["Nb", 0.6687, 0.8298, 0.6677], ["Nb", 0.6744, 0.6865, 0.9439], ["O", 0.184, 0.8271, 0.9595], ["Nb", 0.3777, 0.9948, 0.9424], ["O", 0.9959, 0.5275, 0.6343], ["Ga", 0.5755, 0.2067, 0.8754], ["Nb", 0.7498, 0.2347, 0.9336], ["Nb", 0.7406, 0.0626, 0.7504], ["Nb", 0.753, 0.8715, 0.8096], ["O", 0.1558, 0.1397, 0.7609], ["O", 0.3435, 0.1244, 0.9607], ["O", 0.6775, 0.8265, 0.9639], ["Nb", 0.3673, 0.2837, 0.743], ["O", 0.777, 0.7785, 0.91], ["O", 0.5604, 0.7266, 0.8167], ["O", 0.7797, 0.8797, 0.8512], ["O", 0.3366, 0.8773, 0.7378], ["O", 0.3532, 0.4131, 0.7682], ["O", 0.3227, 0.6422, 0.9627], ["Nb", 0.3361, 0.5251, 0.9343], ["Nb", 0.4158, 0.563, 0.8348], ["O", 0.9027, 0.0151, 0.7482], ["O", 0.2311, 0.8092, 0.8485], ["Nb", 0.9521, 0.6378, 0.6571], ["O", 0.7392, 0.2783, 0.8945], ["O", 0.8248, 0.7935, 0.7854], ["Nb", 0.0804, 0.2002, 0.9313], ["O", 0.9469, 0.2443, 0.9226], ["O", 0.1284, 0.9233, 0.8034], ["O", 0.8355, 0.4163, 0.7329], ["O", 0.0442, 0.2381, 0.6868], ["Nb", 0.2366, 0.4929, 0.7678], ["O", 0.3986, 0.9741, 0.7977], ["Nb", 0.9866, 0.1538, 0.6504], ["O", 0.5995, 0.8937, 0.7316], ["O", 0.5098, 0.6421, 0.9161], ["O", 0.5132, 0.8504, 0.6796], ["Nb", 0.1232, 0.6547, 0.9341]]}, "definitions": "The barrier for holes is the channel's valence edge less the insulator's, and that for electrons is the insulator's conduction edge less the channel's. By our own rule, the glass's valence edge passes over one filled level for every 20 anions, which in oxides usually puts it 0.2 to 0.7 eV under the highest, and with nitrogen can put it further. Its conduction edge passes over up to as many empty levels that are spread over fewer than ten atoms.", "run_times": ["r²SCAN and HSE06 on the channel's crystal (4 atoms): 11 s on 16 vCPUs (Intel Xeon).", "melt, quench and vibrations of the glass with PET-MAD, 6 runs (102 atoms): 2,081 to 2,597 s each on 4 vCPUs (AMD EPYC).", "r²SCAN relaxation of the glass in the DFT code, 6 runs (102 atoms): 242 to 1,016 s each on 16 vCPUs (AMD EPYC, Intel Xeon).", "levels of the glass in the DFT code, once with HSE06 and twice with dielectric-dependent PBE0, 6 runs (102 atoms): 358 to 429 s each on 16 vCPUs (AMD EPYC).", "melt and quench of the insulator on the channel with PET-MAD, 10 runs (279 atoms): 585 to 1,452 s each on 16 vCPUs (AMD EPYC, Intel Xeon).", "r²SCAN relaxation of the stack in the DFT code, 10 runs (369 atoms): 603 to 1,442 s each on 16 vCPUs (Intel Xeon)."]}